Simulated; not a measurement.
{"formula": "Be2GeSiP4", "space_group": "I-4", "property": "point defect", "of": {"defect": "Sb on Ge's site"}, "method": {"name": "HSE06 supercell at one k-point, with the atoms held where r²SCAN left them after a search in PBEsol, and corrected for its size", "program": "VASP 6.6.1, with our DFT code for the band gap and the permittivities, and pydefect 0.10.1 for the correction", "known_error": "Twenty donors' levels were 0.13 eV from measured ones on average, but the eight deeper than 0.1 eV were 0.3 off and the worst 1.2."}, "notes": ["Charges from +1 to −1 were calculated, in a supercell of 48 atoms whose images lie 9.6 Å apart. There, at one mean-value k-point, away from Γ, VASP relaxed eleven defect structures with PBEsol, and then, with r²SCAN, the best at each charge that the defect held. A relaxation stops, often at its first step in the second functional, once it is predicted to gain under 4 meV more in the first or 8 meV in the second, and that gain is counted. One that runs out of steps may have up to 50 meV left. The size correction (after Kumagai and Oba) uses a static permittivity of 10.2 to 10.6 by axis.", "Only the nearest neighbours are listed, so longer bonds may be left out.", "A shallow level's depth isn't the hybrid's own, since the model takes its mass and permittivity from the study in r²SCAN."], "caution": "Some of these results are doubtful; see the notes after them.", "structure": {"cell": {"a": 5.152, "c": 10.293}, "sites": [["Be", "2a", 0, 0, 0], ["Be", "2c", 0, 0.5, 0.25], ["Ge", "2b", 0, 0, 0.5], ["Si", "2d", 0, 0.5, 0.75], ["P", "8g", 0.2306, 0.2437, 0.1274]], "relaxed_in": "r²SCAN", "starting_structure": "a calculated one from the Open Quantum Materials Database"}, "values": {"host_band_gap_eV": 1.58, "stable_charges": [1, 0], "transition_levels": [{"charges": "+1/0", "above_valence_band_eV": 1.53, "below_conduction_band_eV": 0.04, "kind": "shallow donor"}]}, "ground_state": {"method": "r²SCAN", "program": "our DFT code", "energy_above_hull_meV_per_atom": 0, "magnetic_order": "none"}, "notes_on_the_results": {"notes": ["VASP then ran HSE06 on three of the defect's structures and on the perfect cell, with the atoms held. Those are the states that were stable in r²SCAN or might become so, and the hybrid hasn't tested any other charge. The valence-band top is the perfect cell's highest level, moved by r²SCAN's step from its k-point to the true top, and the gap of 1.6 eV is HSE06's by our DFT code.", "As the Fermi level rises through the gap, the defect's charge goes from +1 to 0. (+1/0) is shallow: no deeper state of its electron was found, and a hydrogen-like model with a calculated band mass of 0.35 free-electron masses binds it by roughly 0.044 eV. No negative state was found to be stable in the gap (though the crossing (+1/−1) lies only 0.17 eV inside the conduction band).", "Counting from the valence-band top, the study from r²SCAN's energies, in the same gap, has (+1/0) at 1.51 eV.", "At a charge of +1, it has 4 P at 2.47 Å, where Ge had 4 P at 2.32 Å.", "At a charge of −1 the extra electrons spread widely from each of the search's usual starting structures that settled in PBEsol, whose conduction band lies too low. So four distorted starting structures were relaxed again at a k-point where that band lies 0.09 eV higher. The lowest structure that kept those electrons localised gave no such state back at the usual k-point, with its atoms held. A DX centre isn't ruled out.", "The remaining notes are on the crystal's structure and ground state.", "At its size, the gap in r²SCAN is typically 20 to 40% too narrow, by our tests, and can be under half the real one."]}, "run_times": {"this_property": ["Our DFT code, r²SCAN single point (8 atoms, 75 k-points): 7 s on 4 vCPUs (AMD EPYC).", "Our DFT code, HSE06 single point with band energies (8 atoms, 128 k-points, bands at 2 k-points): 36 s on 16 vCPUs (AMD EPYC).", "Our DFT code, r²SCAN single point with band energies (8 atoms, 128 k-points, bands at 4 k-points): 7 s on 4 vCPUs (AMD EPYC).", "Our DFT code, r²SCAN DFPT Γ-point phonons, permittivity and Born charges with their ground state (8 atoms, 128 k-points, 432-point k-mesh for the density and further k-points of its own for the field's response): 24 s on 16 vCPUs (AMD EPYC).", "pydefect, finite-size charge corrections, 13 runs: 2 to 3 s each on 4 vCPUs, summing to 30 s.", "Its runs, timed or not, include those on the perfect crystal, and the semilocal search for the defect's structures."]}}